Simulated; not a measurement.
{"molecule": "Mo(NtBu)(NMe2)", "what": "How (tert-butylimido)(dimethylamido)molybdenum ionises, takes up an electron and breaks into ions, in the gas", "formula": "C6H15MoN2", "ligands": {"NtBu": "tert-butylimido", "NMe2": "dimethylamido"}, "about": "Each species is calculated as one molecule in vacuum, in its lowest form found. Molecules are chosen to fill series, and some have never been made.", "series": ["The ions of M(NtBu)(NMe2), in the gas", "The ions of Mo(NtBu)X, in the gas", "The ions of Mo(NtBu)ₙ(NMe2), in the gas", "The ions of Mo(NtBu)(NMe2)ₙ, in the gas", "Ions by the loss of NtBu from M(NtBu)(NMe2), in the gas", "Ions by the loss of NtBu from Mo(NtBu)X, in the gas", "Ions by the loss of NtBu from Mo(NtBu)(NMe2)ₙ, in the gas", "Ions by the loss of NMe2 from M(NtBu)(NMe2), in the gas", "Ions by the loss of X from Mo(NtBu)X, in the gas", "Ions by the loss of NMe2 from Mo(NtBu)ₙ(NMe2), in the gas"], "method": {"program": "PySCF 2.15.1, with density fitting. Our own code converges most of its orbitals, by direct minimisation, moves the atoms, and does some of its sums in a faster order.", "structures": "Relaxed in ωB97X-D3(BJ) and def2-TZVP (def2-SVP on C and H past 12 atoms), with core potentials beyond Kr, and with diffuse s and p functions for an anion. Differences of its forces gave the harmonic vibrations. Hirshfeld's charges and spins rest on spherical, spin-restricted Hartree–Fock atoms in their ground configurations, with fractional fillings.", "search": "A neutral's shapes, conformers and spins were searched with the learned potential OrbMol-v2, and then with DFT. Each ion was relaxed in its likely spins, first in def2-SVP, from the neutral's structure, from forms that the potential proposed and, with up to 8 atoms, from stretched and bent ones. NMe2⁺ also started with a hydrogen moved on to the radical's N, O or S. An ion is given in the lowest form that any start reached, even if its bonds changed. Other isomers weren't searched for, and may lie lower.", "energies": "Differences of single points on those structures, with all electrons and scalar relativity (X2C), in x2c-TZVPPall with diffuse s, p and d functions (on H, x2c-TZVPall with a diffuse s). Each electronic state is the lowest found in ωB97X-D3(BJ), and the other methods start from it. Open shells are unrestricted, and so is a singlet where that was found to lower it. The main method is ωB97M-V, whose VV10 term is added after convergence, and B2GP-PLYP is a double hybrid. Each species has the spin that is lowest in ωB97M-V, unless all three other functionals put another lower. PBE0, and r²SCAN more so, tend to spread a hole or an extra electron too widely, which makes such ions too stable. An anion counts only if it holds its electron, in ωB97M-V and at its own structure, since the energy of one that doesn't depends on the basis.", "shared_terms": "Every method's value includes the same spin–orbit shift, from two-component X2C with Boettger's screening, in a split-valence basis, with 30% exact and 70% non-collinear Slater exchange, whose spin part is scaled where a transition metal's spin would otherwise change. In tests that scaling itself lowered a state by up to 0.14 eV (2% of an ionisation energy), and which states had it isn't recorded. The shift can also miss much of a degenerate level's lowering, which matters most in small radicals of heavy metals. Adiabatic values and thresholds are for 0 K, with the same unscaled zero-point energies. Vertical ones have none. An affinity is positive where the anion lies below the neutral.", "neutrals_whose_search_was_refined_in_PBE0-D3(BJ)_in_dft": ["NMe2"]}, "checks_against_measurements": ["On 24 measured vertical ionisation energies of transition metals' compounds (d⁰ and d¹⁰ halides and oxides, metallocenes and two carbonyls), ωB97M-V is off by a mean of 0.22 eV (2.3%), which passes the limit of 5% that was set beforehand, as do its trends. It had no case like this one, so this counts as unchecked.", "On 23 measured adiabatic ionisation energies of transition metals' compounds (small oxides, carbonyls, Cp compounds and three monofluorides), ωB97M-V is off by a mean of 0.22 eV (2.9%), which passes the limit of 5% that was set beforehand, as do its trends. It had no case like this one, so this counts as unchecked.", "On 36 measured adiabatic electron affinities of transition metals' compounds (mostly oxides and carbonyls, with only two halides), ωB97M-V is off by a mean of 0.20 eV (9.8%), which passes the limit of 12% that was set beforehand, as do its trends. It had no case like this one, so this counts as unchecked.", "On 14 measured vertical detachment energies (two thirds of them of metal halides' closed-shell anions), ωB97M-V is off by a mean of 0.13 eV (2.7%), but that is too few to judge. It gave no value for 1 more. Its mean signed error is -2.0%, and its largest is 0.22 eV. Its differences between related molecules are 17% off, and 5 of the 5 that are clearly not zero have the right sign. The other methods' mean errors are PBE0-D3(BJ) 11.1% on 14, r²SCAN-D4 15.0% on 14, B2GP-PLYP-D3(BJ) 5.4% on 14, CCSD(T) 1.2% on 14.", "On 16 measured thresholds of dissociative ionisation (of halomethanes, three hydrides and three carbonyls), ωB97M-V is off by a mean of 0.25 eV (2.1%), which passes the limit of 3% that was set beforehand, as do its trends. It had no case like this one, so this counts as unchecked.", "Vertical affinities and the other thresholds have no check of their own."], "check_of_the_search": "120 of these molecules, of up to 25 atoms, were drawn at random and calculated again from other starts, with twice the search. Of 63 main-group ones, 59 kept their ionisation energies and adiabatic affinity within 0.05 eV (about 0.5% of an ionisation energy), and in 1 a value changed by over 0.2 eV or only one search found the ion. Of 57 with a transition metal, 54 kept their ionisation energies and adiabatic affinity within 0.05 eV (about 0.5% of an ionisation energy), and in none a value changed by over 0.2 eV or only one search found the ion.", "check_in_a_second_code": "Psi4 1.11 repeated ωB97M-V's single points for 56 small molecules drawn at random, from its own first guess and with no search for the electronic state. Of 99 adiabatic ionisation energies and affinities, 88 agree within 0.02 eV (about 0.2% of an ionisation energy, or 1% of an affinity), and 9 differ by over 0.1 eV. In 8 of those Psi4's total energies are the higher, as they would be if it stopped in a higher state. The median difference is 0.3 meV. ", "doubts": ["Some of these results are doubtful; see the notes after them."], "ionisation": {"vertical_ionisation_energy": {"eV": {"ωB97M-V": 6.96, "PBE0-D3(BJ)": 6.89, "r²SCAN-D4": 6.77, "B2GP-PLYP-D3(BJ)": 7.0}, "agreement": "They agree on its sign, and span 0.23 eV (3% of ωB97M-V's).", "of_which_eV": {"spin–orbit": 0.0}}, "adiabatic_ionisation_energy": {"eV": {"ωB97M-V": 6.3, "PBE0-D3(BJ)": 6.21, "r²SCAN-D4": 6.15, "B2GP-PLYP-D3(BJ)": 6.23}, "agreement": "They agree on its sign, and span 0.15 eV (2% of ωB97M-V's).", "of_which_eV": {"zero-point": 0.04, "spin–orbit": 0.0}}, "the_ion's_relaxation_from_the_neutral's_structure_in_ωB97M-V_eV": -0.7, "the_orbital_that_is_emptied_in_ωB97M-V": {"percent_on": {"Mo 5s": 46, "Mo 4d": 41, "N 2p": 5}, "rms_radius_Å": 1.7, "without_that_electron_it_is_a": "triplet"}}, "attachment": {"vertical_electron_affinity": {"eV": {"ωB97M-V": 0.77, "PBE0-D3(BJ)": 0.48, "r²SCAN-D4": 0.42, "B2GP-PLYP-D3(BJ)": 0.62}, "agreement": "They agree on its sign, and span 0.35 eV (45% of ωB97M-V's).", "of_which_eV": {"spin–orbit": 0.0}}, "adiabatic_electron_affinity": {"eV": {"ωB97M-V": 0.88, "PBE0-D3(BJ)": 0.57, "r²SCAN-D4": 0.5, "B2GP-PLYP-D3(BJ)": 0.75}, "agreement": "They agree on its sign, and span 0.38 eV (43% of ωB97M-V's).", "of_which_eV": {"zero-point": 0.05, "spin–orbit": 0.0}}, "anion's_vertical_detachment_energy": {"eV": {"ωB97M-V": 0.88, "PBE0-D3(BJ)": 0.56, "r²SCAN-D4": 0.48, "B2GP-PLYP-D3(BJ)": 0.76}, "agreement": "They agree on its sign, and span 0.40 eV (45% of ωB97M-V's).", "of_which_eV": {"spin–orbit": 0.0}}, "the_ion's_relaxation_from_the_neutral's_structure_in_ωB97M-V_eV": -0.06, "the_extra_electron's_orbital_in_the_relaxed_anion_in_ωB97M-V": {"percent_on": {"Mo 5s": 62, "Mo 4d": 32}, "rms_radius_Å": 2.2, "without_that_electron_it_is_a": "quartet"}}, "breaking": {"a_threshold_is": "The least energy that an electron has to bring, for two parts at rest in their lowest forms. An ion can appear later than that, since no barrier or rate of breaking is calculated, and attachment happens only at the molecule's resonances, which aren't calculated either. A negative threshold means that the step gives out energy. To break a bond into neutrals or an ion pair, an electron usually has to excite the molecule first, which can take several eV more than the energy given. Only the breaks that are listed were calculated, and another, such as one within a ligand or the loss of H2 or HX, may need less.", "breaks": [{"parts": [{"species": "Mo(NMe2)", "name": "(dimethylamido)molybdenum", "spins": {"Mo(NMe2)": "sextet", "Mo(NMe2)⁺": "quintet", "Mo(NMe2)⁻": "quintet"}, "in_ωB97M-V_eV": {"adiabatic ionisation energy": 6.14, "adiabatic electron affinity": 0.66}}, {"species": "NtBu", "name": "tert-butylnitrene", "spins": {"NtBu": "triplet", "NtBu⁺": "doublet", "NtBu⁻": "doublet"}, "in_ωB97M-V_eV": {"adiabatic ionisation energy, to NtBu⁺ (rearranged)": 6.0, "adiabatic electron affinity": 0.28}, "notes": ["NtBu⁺ has 1 stretched or broken C–C bond (2.60 Å) and 1 new C–N contact at a bonding distance (1.42 Å)."]}], "thresholds": [{"bond dissociation energy at 0 K": "Mo(NtBu)(NMe2) → Mo(NMe2) + NtBu", "eV": {"ωB97M-V": 4.6, "PBE0-D3(BJ)": 4.56, "r²SCAN-D4": 4.61, "B2GP-PLYP-D3(BJ)": 5.07}, "agreement": "They agree on its sign, and span 0.51 eV (11% of ωB97M-V's).", "of_which_eV": {"zero-point": -0.12, "spin–orbit": 0.0}}, {"dissociative ionisation": "e⁻ + Mo(NtBu)(NMe2) → Mo(NMe2)⁺ + NtBu + 2 e⁻", "eV": {"ωB97M-V": 10.74, "PBE0-D3(BJ)": 10.65, "r²SCAN-D4": 10.68, "B2GP-PLYP-D3(BJ)": 11.21}, "agreement": "They agree on its sign, and span 0.56 eV (5% of ωB97M-V's).", "of_which_eV": {"zero-point": -0.09, "spin–orbit": 0.0}, "dissociation_energy_of_Mo(NtBu)(NMe2)⁺_into_these_in_ωB97M-V_eV": 4.44}, {"dissociative ionisation": "e⁻ + Mo(NtBu)(NMe2) → Mo(NMe2) + NtBu⁺ (rearranged) + 2 e⁻", "eV": {"ωB97M-V": 10.61, "PBE0-D3(BJ)": 10.48, "r²SCAN-D4": 10.52, "B2GP-PLYP-D3(BJ)": 11.08}, "agreement": "They agree on its sign, and span 0.60 eV (6% of ωB97M-V's).", "of_which_eV": {"zero-point": -0.12, "spin–orbit": 0.0}, "dissociation_energy_of_Mo(NtBu)(NMe2)⁺_into_these_in_ωB97M-V_eV": 4.31}, {"dissociative attachment": "e⁻ + Mo(NtBu)(NMe2) → Mo(NMe2)⁻ + NtBu", "eV": {"ωB97M-V": 3.94, "PBE0-D3(BJ)": 4.15, "r²SCAN-D4": 4.22, "B2GP-PLYP-D3(BJ)": 4.56}, "agreement": "They agree on its sign, and span 0.62 eV (16% of ωB97M-V's).", "of_which_eV": {"zero-point": -0.15, "spin–orbit": 0.0}, "dissociation_energy_of_Mo(NtBu)(NMe2)⁻_into_these_in_ωB97M-V_eV": 4.82}, {"dissociative attachment": "e⁻ + Mo(NtBu)(NMe2) → Mo(NMe2) + NtBu⁻", "eV": {"ωB97M-V": 4.33, "PBE0-D3(BJ)": 4.36, "r²SCAN-D4": 4.33, "B2GP-PLYP-D3(BJ)": 4.83}, "agreement": "They agree on its sign, and span 0.50 eV (12% of ωB97M-V's).", "of_which_eV": {"zero-point": -0.2, "spin–orbit": 0.0}, "dissociation_energy_of_Mo(NtBu)(NMe2)⁻_into_these_in_ωB97M-V_eV": 5.2}, {"ion pair": "e⁻ + Mo(NtBu)(NMe2) → Mo(NMe2)⁻ + NtBu⁺ (rearranged) + e⁻", "eV": {"ωB97M-V": 9.95, "PBE0-D3(BJ)": 10.07, "r²SCAN-D4": 10.12, "B2GP-PLYP-D3(BJ)": 10.57}, "agreement": "They agree on its sign, and span 0.62 eV (6% of ωB97M-V's).", "of_which_eV": {"zero-point": -0.15, "spin–orbit": 0.0}}]}, {"parts": [{"species": "Mo(NtBu)", "name": "(tert-butylimido)molybdenum", "spins": {"Mo(NtBu)": "triplet", "Mo(NtBu)⁺": "quartet", "Mo(NtBu)⁻": "quartet"}, "in_ωB97M-V_eV": {"adiabatic ionisation energy": 5.99, "adiabatic electron affinity": 0.8}}, {"species": "NMe2", "name": "dimethylaminyl radical", "spins": {"NMe2": "doublet", "NMe2⁺": "singlet", "NMe2⁻": "singlet"}, "in_ωB97M-V_eV": {"adiabatic ionisation energy, to NMe2⁺ (rearranged)": 5.76, "adiabatic electron affinity": 0.47}, "notes": ["NMe2⁺ has 1 stretched or broken C–H bond (1.97 Å) and 1 new N–H contact at a bonding distance (1.02 Å).", "In the search's def2-SVP, the lowest form with the neutral's bonds is a triplet 3.2 eV higher, which may not be a minimum."]}], "thresholds": [{"bond dissociation energy at 0 K": "Mo(NtBu)(NMe2) → Mo(NtBu) + NMe2", "eV": {"ωB97M-V": 3.45, "PBE0-D3(BJ)": 3.71, "r²SCAN-D4": 3.81, "B2GP-PLYP-D3(BJ)": 3.67}, "agreement": "They agree on its sign, and span 0.36 eV (10% of ωB97M-V's).", "of_which_eV": {"zero-point": -0.1, "spin–orbit": -0.01}}, {"dissociative ionisation": "e⁻ + Mo(NtBu)(NMe2) → Mo(NtBu)⁺ + NMe2 + 2 e⁻", "eV": {"ωB97M-V": 9.44, "PBE0-D3(BJ)": 9.37, "r²SCAN-D4": 9.33, "B2GP-PLYP-D3(BJ)": 9.68}, "agreement": "They agree on its sign, and span 0.35 eV (4% of ωB97M-V's).", "of_which_eV": {"zero-point": -0.11, "spin–orbit": 0.0}, "dissociation_energy_of_Mo(NtBu)(NMe2)⁺_into_these_in_ωB97M-V_eV": 3.14}, {"dissociative ionisation": "e⁻ + Mo(NtBu)(NMe2) → Mo(NtBu) + NMe2⁺ (rearranged) + 2 e⁻", "eV": {"ωB97M-V": 9.21, "PBE0-D3(BJ)": 9.6, "r²SCAN-D4": 9.8, "B2GP-PLYP-D3(BJ)": 9.4}, "agreement": "They agree on its sign, and span 0.59 eV (6% of ωB97M-V's).", "of_which_eV": {"zero-point": 0.05, "spin–orbit": -0.01}, "dissociation_energy_of_Mo(NtBu)(NMe2)⁺_into_these_in_ωB97M-V_eV": 2.91}, {"dissociative attachment": "e⁻ + Mo(NtBu)(NMe2) → Mo(NtBu)⁻ + NMe2", "eV": {"ωB97M-V": 2.65, "PBE0-D3(BJ)": 2.85, "r²SCAN-D4": 2.79, "B2GP-PLYP-D3(BJ)": 3.05}, "agreement": "They agree on its sign, and span 0.40 eV (15% of ωB97M-V's).", "of_which_eV": {"zero-point": -0.15, "spin–orbit": -0.01}, "dissociation_energy_of_Mo(NtBu)(NMe2)⁻_into_these_in_ωB97M-V_eV": 3.53}, {"dissociative attachment": "e⁻ + Mo(NtBu)(NMe2) → Mo(NtBu) + NMe2⁻", "eV": {"ωB97M-V": 2.98, "PBE0-D3(BJ)": 3.31, "r²SCAN-D4": 3.41, "B2GP-PLYP-D3(BJ)": 3.21}, "agreement": "They agree on its sign, and span 0.43 eV (14% of ωB97M-V's).", "of_which_eV": {"zero-point": -0.18, "spin–orbit": -0.01}, "dissociation_energy_of_Mo(NtBu)(NMe2)⁻_into_these_in_ωB97M-V_eV": 3.86}, {"ion pair": "e⁻ + Mo(NtBu)(NMe2) → Mo(NtBu)⁻ + NMe2⁺ (rearranged) + e⁻", "eV": {"ωB97M-V": 8.41, "PBE0-D3(BJ)": 8.74, "r²SCAN-D4": 8.78, "B2GP-PLYP-D3(BJ)": 8.78}, "agreement": "They agree on its sign, and span 0.37 eV (4% of ωB97M-V's).", "of_which_eV": {"zero-point": 0.0, "spin–orbit": -0.01}}]}], "notes": ["In ωB97M-V the lowest dissociative ionisation here is e⁻ + Mo(NtBu)(NMe2) → Mo(NtBu) + NMe2⁺ (rearranged) + 2 e⁻, at 9.21 eV. Another is lower in PBE0-D3(BJ) and r²SCAN-D4.", "Of the thresholds given, the lowest whose ion keeps its own bonds is e⁻ + Mo(NtBu)(NMe2) → Mo(NtBu)⁺ + NMe2 + 2 e⁻, at 9.44 eV.", "In ωB97M-V the lowest dissociative attachment here is e⁻ + Mo(NtBu)(NMe2) → Mo(NtBu)⁻ + NMe2, at 2.65 eV. It's the lowest in the other methods too."]}, "structures": [{"species": "Mo(NtBu)(NMe2)", "spin": "quartet", "⟨S²⟩_in_ωB97M-V": 3.78, "spins_relaxed": ["doublet", "quartet"], "electronic_energies_of_other_low_spins_over_this_one_eV": {"doublet": {"ωB97M-V": 0.53, "PBE0-D3(BJ)": 0.62, "r²SCAN-D4": 0.5, "B2GP-PLYP-D3(BJ)": 0.51, "note": "This is a mixture of spins (⟨S²⟩ is 1.66 in ωB97M-V), so the pure doublet's gap may differ much."}}, "starts_relaxed": {"by the learned potential": 70, "by DFT": 5}, "in_ωB97X-D3(BJ)": {"parts": [{"part": "Mo", "count": 1, "Hirshfeld_charge_e": 0.44, "Hirshfeld_spin": 2.93}, {"part": "NtBu", "count": 1, "distances_Å": {"Mo–N": 1.729}, "Hirshfeld_charge_e": -0.27, "Hirshfeld_spin": -0.02}, {"part": "NMe2", "count": 1, "distances_Å": {"Mo–N": 1.971}, "Hirshfeld_charge_e": -0.16, "Hirshfeld_spin": 0.09}], "angles_degrees": {"N–Mo–N": [140]}, "zero_point_energy_eV": 5.677, "atoms_Å": "Mo 0.000 0.000 0.000; C 0.391 0.050 -3.955; C -0.794 -0.095 -2.991; C -1.612 1.203 -2.951; C -1.683 -1.273 -3.411; N -0.272 -0.373 -1.666; H 1.037 0.886 -3.644; H 0.039 0.243 -4.982; H 0.996 -0.869 -3.958; H -2.026 1.442 -3.944; H -0.978 2.045 -2.629; H -2.449 1.107 -2.241; H -2.522 -1.390 -2.708; H -1.102 -2.208 -3.411; H -2.091 -1.113 -4.423; C 0.175 1.134 2.637; N -0.371 1.416 1.320; C -1.074 2.675 1.241; H 0.908 1.899 2.957; H 0.704 0.159 2.639; H -0.615 1.072 3.410; H -1.931 2.708 1.943; H -0.411 3.528 1.485; H -1.464 2.828 0.223"}}, {"species": "Mo(NtBu)(NMe2)⁺", "spin": "triplet", "⟨S²⟩_in_ωB97M-V": 2.05, "spins_relaxed": ["singlet", "triplet", "quintet"], "electronic_energies_of_other_low_spins_over_this_one_eV": {"singlet": {"ωB97M-V": 0.26, "PBE0-D3(BJ)": 0.36, "r²SCAN-D4": 0.28, "B2GP-PLYP-D3(BJ)": -0.02, "note": "This is a mixture of spins (⟨S²⟩ is 0.73 in ωB97M-V), so the pure singlet's gap may differ much."}}, "starts_relaxed": {"by the learned potential": 60, "by DFT": 7}, "in_ωB97X-D3(BJ)": {"parts": [{"part": "Mo", "count": 1, "Hirshfeld_charge_e": 0.86, "Hirshfeld_spin": 2.06}, {"part": "NtBu", "count": 1, "distances_Å": {"Mo–N": 1.686}, "Hirshfeld_charge_e": 0.04, "Hirshfeld_spin": -0.12}, {"part": "NMe2", "count": 1, "distances_Å": {"Mo–N": 1.891}, "Hirshfeld_charge_e": 0.1, "Hirshfeld_spin": 0.06}], "angles_degrees": {"N–Mo–N": [110]}, "zero_point_energy_eV": 5.713, "atoms_Å": "Mo 0.000 0.000 0.000; C -1.312 -0.131 -3.769; C -1.931 -0.397 -2.392; C -2.958 0.677 -2.018; C -2.536 -1.805 -2.312; N -0.850 -0.348 -1.414; H -0.844 0.865 -3.805; H -2.099 -0.170 -4.537; H -0.553 -0.889 -4.013; H -3.787 0.666 -2.741; H -2.501 1.678 -2.036; H -3.373 0.488 -1.016; H -2.950 -2.000 -1.311; H -1.781 -2.572 -2.542; H -3.351 -1.891 -3.046; C -2.085 0.305 2.035; N -1.106 0.978 1.182; C -1.375 2.402 0.989; H -2.043 0.726 3.053; H -1.868 -0.773 2.102; H -3.106 0.436 1.639; H -2.390 2.558 0.587; H -1.290 2.930 1.953; H -0.647 2.845 0.291"}}, {"species": "Mo(NtBu)(NMe2)⁻", "spin": "triplet", "⟨S²⟩_in_ωB97M-V": 2.05, "spins_relaxed": ["singlet", "triplet", "quintet"], "electronic_energies_of_other_low_spins_over_this_one_eV": {"singlet": {"ωB97M-V": 0.4, "PBE0-D3(BJ)": 0.28, "r²SCAN-D4": 0.07, "B2GP-PLYP-D3(BJ)": 0.23, "note": "This is a mixture of spins (⟨S²⟩ is 0.99 in ωB97M-V), so the pure singlet's gap may differ much. It's probably about twice as large."}}, "starts_relaxed": {"by the learned potential": 84, "by DFT": 7}, "in_ωB97X-D3(BJ)": {"parts": [{"part": "Mo", "count": 1, "Hirshfeld_charge_e": -0.01, "Hirshfeld_spin": 2.05}, {"part": "NtBu", "count": 1, "distances_Å": {"Mo–N": 1.746}, "Hirshfeld_charge_e": -0.56, "Hirshfeld_spin": -0.08}, {"part": "NMe2", "count": 1, "distances_Å": {"Mo–N": 2.021}, "Hirshfeld_charge_e": -0.43, "Hirshfeld_spin": 0.02}], "angles_degrees": {"N–Mo–N": [148]}, "zero_point_energy_eV": 5.629, "atoms_Å": "Mo 0.000 0.000 0.000; C 0.467 -0.264 -3.984; C -0.737 -0.292 -3.028; C -1.551 1.004 -3.180; C -1.627 -1.504 -3.347; N -0.254 -0.413 -1.677; H 1.114 0.593 -3.739; H 0.149 -0.186 -5.040; H 1.064 -1.181 -3.857; H -1.936 1.127 -4.209; H -0.919 1.870 -2.926; H -2.399 0.993 -2.477; H -2.478 -1.534 -2.647; H -1.052 -2.434 -3.214; H -2.014 -1.466 -4.383; C 0.282 0.894 2.763; N -0.331 1.295 1.517; C -1.046 2.532 1.633; H 1.021 1.641 3.133; H 0.825 -0.062 2.642; H -0.465 0.741 3.575; H -1.866 2.477 2.385; H -0.384 3.374 1.943; H -1.497 2.800 0.664"}}], "notes_on_the_results": {"doubts": ["ωB97M-V lies 0.33 eV outside the other functionals' range for e⁻ + Mo(NtBu)(NMe2) → Mo(NtBu)⁻ + NMe2⁺ (rearranged) + e⁻, so the main value is unsure. In smaller compounds of transition metals where it did so, CCSD(T) usually lay towards the others.", "The methods disagree on the spin of Mo(NtBu)(NMe2)⁺: the singlet is lower in B2GP-PLYP-D3(BJ), by up to 0.02 eV. The relaxed Mo(NtBu)(NMe2)⁺ is taken as the triplet in every method.", "In the reference determinant of B2GP-PLYP-D3(BJ), Mo(NtBu)(NMe2)⁺ is a mixture of spins (⟨S²⟩ is 2.31, against 2.00 for a pure triplet), which makes B2GP-PLYP-D3(BJ) less sure.", "In the reference determinant of B2GP-PLYP-D3(BJ), Mo(NtBu)(NMe2)⁻ is a mixture of spins (⟨S²⟩ is 2.26, against 2.00 for a pure triplet), which makes B2GP-PLYP-D3(BJ) less sure.", "In the reference determinant of B2GP-PLYP-D3(BJ), Mo(NMe2)⁻ is a mixture of spins (⟨S²⟩ is 6.49, against 6.00 for a pure quintet), which makes B2GP-PLYP-D3(BJ) less sure.", "The methods disagree on the spin of Mo(NtBu): the quintet is lower in PBE0-D3(BJ) and r²SCAN-D4, by up to 0.35 eV. The relaxed Mo(NtBu) is taken as the triplet in every method.", "In the reference determinant of B2GP-PLYP-D3(BJ), Mo(NtBu) is a mixture of spins (⟨S²⟩ is 2.52, against 2.00 for a pure triplet), which makes B2GP-PLYP-D3(BJ) less sure.", "In the reference determinant of B2GP-PLYP-D3(BJ), Mo(NtBu)⁺ is a mixture of spins (⟨S²⟩ is 4.16, against 3.75 for a pure quartet), which makes B2GP-PLYP-D3(BJ) less sure.", "In the reference determinant of B2GP-PLYP-D3(BJ), Mo(NtBu)⁻ is a mixture of spins (⟨S²⟩ is 4.26, against 3.75 for a pure quartet), which makes B2GP-PLYP-D3(BJ) less sure.", "In the reference determinant of B2GP-PLYP-D3(BJ), Mo(NtBu)(NMe2)⁺ at the neutral's structure is a mixture of spins (⟨S²⟩ is 2.17, against 2.00 for a pure triplet), which makes B2GP-PLYP-D3(BJ) less sure.", "In PBE0-D3(BJ) and r²SCAN-D4, Mo(NtBu)(NMe2)⁺ at the neutral's structure slid away from the electronic state that it started in.", "In the reference determinant of B2GP-PLYP-D3(BJ), Mo(NtBu)(NMe2)⁻ at the neutral's structure is a mixture of spins (⟨S²⟩ is 2.31, against 2.00 for a pure triplet), which makes B2GP-PLYP-D3(BJ) less sure."]}, "run_times": ["search over shapes, conformers and spins, with the learned potential OrbMol-v2, 4 runs (10 to 24 atoms): 23 to 136 s each on 4 vCPUs (AMD EPYC, Intel Xeon).", "ωB97X-D3(BJ) relaxations of a neutral species, with its vibrations, and its single points in four functionals and with spin–orbit coupling, and its ions at that structure, its Hartree–Fock orbitals and its dipole in small fields, in PySCF (24 atoms): 3,361 s on 16 vCPUs (AMD EPYC).", "search over the ions' shapes, conformers and spins, with the learned potential OrbMol-v2, 5 runs (9 to 24 atoms): 53 to 406 s each on 4 vCPUs (AMD EPYC).", "ωB97X-D3(BJ) relaxations of a cation, with its vibrations, and its single points in four functionals and with spin–orbit coupling, in PySCF (24 atoms): 1,873 s on 16 vCPUs (Intel Xeon).", "ωB97X-D3(BJ) relaxations of an anion, with its vibrations, and its single points in four functionals and with spin–orbit coupling, in PySCF (24 atoms): 2,491 s on 16 vCPUs (AMD EPYC).", "ωB97X-D3(BJ) relaxations of a neutral species, with its vibrations, and its single points in four functionals and with spin–orbit coupling, and its ions at that structure, its Hartree–Fock orbitals and its dipole in small fields, in PySCF, 3 runs (9 to 14 atoms): 333 to 1,298 s each on 4 vCPUs (AMD EPYC).", "ωB97X-D3(BJ) relaxations of a cation, with its vibrations, and its single points in four functionals and with spin–orbit coupling, in PySCF, 3 runs (9 to 14 atoms): 185 to 642 s each on 4 vCPUs (AMD EPYC, Intel Xeon).", "ωB97X-D3(BJ) relaxations of an anion, with its vibrations, and its single points in four functionals and with spin–orbit coupling, in PySCF, 3 runs (9 to 14 atoms): 236 to 1,327 s each on 4 vCPUs (AMD EPYC).", "ωB97X-D3(BJ) relaxations of a neutral species, with its vibrations, and its single points in four functionals and with spin–orbit coupling, and its ions at that structure, its Hartree–Fock orbitals and its dipole in small fields, in PySCF (15 atoms): 1,207 s on 8 vCPUs (Intel Xeon).", "ωB97X-D3(BJ) relaxations of a cation, with its vibrations, and its single points in four functionals and with spin–orbit coupling, in PySCF (15 atoms): 643 s on 8 vCPUs (AMD EPYC).", "ωB97X-D3(BJ) relaxations of an anion, with its vibrations, and its single points in four functionals and with spin–orbit coupling, in PySCF (15 atoms): 1,260 s on 8 vCPUs (AMD EPYC)."]}